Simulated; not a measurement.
{"formula": "Ag2Se2O7", "space_group": "P-1", "property": "relaxed structure and formation energy", "method": {"name": "r²SCAN", "program": "dft", "known_error": "On oxides and halides in our tests, it missed measured formation enthalpies by 0.07 eV per atom and volumes by 1% on average. Its competing phases and elements may have used any of our builds. Put on one zero, their energies agreed within 0.13 meV per atom in nine of ten, but about one magnetic run in fifty ended in another state."}, "notes": ["A learned potential took the relaxation's first steps, and DFT finished it. No distortion of lower symmetry was looked for, except any that an order of spins or orbitals brings, so the crystal may be unstable against one.", "The hull is built from a list of measured and predicted phases of these elements, in the same method. Most of those were relaxed by a learned potential and then loosely by DFT, which in a few left the potential's cell as it was.", "In our tests the cohesive energies of 22 transition metals missed by 0.4 eV per atom on average, and a compound carries its elements' errors in proportion.", "A label such as Ag1 counts that element's sites, in the structure's order.", "The formation energy is relative to fcc Ag, trigonal Se and O₂ molecules.", "r²SCAN puts Cu's and Ag's filled d levels too high, so such a compound's gap is typically 0.8 to 1.5 eV too narrow, and can close."], "caution": "Some of these results are doubtful; see the notes after them.", "values": {"formation_energy_eV_per_atom": -0.518, "energy_above_hull_meV_per_atom": 20, "cohesive_energy_eV_per_atom": 3.31, "band_gap_eV": 1.27, "gap_is_direct": false, "least_direct_gap_eV": 1.34, "density_g_per_cm3": 5.13, "volume_Å3_per_atom": 14.29, "magnetic_order": "none", "dimensions_of_bonding": 3, "is_polar": false, "nearest_neighbours_Å": {"Se–O": 1.62, "Ag–O": 2.37}, "neighbours": {"Ag1": "7 O at 2.37 to 2.88 Å [1 more O at 3.44 Å]", "Ag2": "6 O at 2.41 to 2.51 Å and 1 Ag at 3.04 Å [AgO₆ octahedron, angles 75 to 105°]", "Se1 and Se2": "4 O at 1.62 to 1.83 Å", "O1": "1 Se at 1.63 Å and 3 Ag (1 at 2.50, 1 at 2.62 and 1 at 2.69 Å)", "O2, O3 and O6": "1 Se at 1.62 to 1.63 Å and 2 Ag at 2.37 to 2.52 Å", "O4": "2 Se at 1.78 and 1.83 Å (125° apart)", "O5": "1 Se at 1.63 Å and 3 Ag (1 at 2.49, 1 at 2.51 and 1 at 2.88 Å)", "O7": "1 Se at 1.62 Å and 1 Ag at 2.42 Å (Se–O–Ag 128°)"}, "lowest_mixture_of_other_formulas": [{"formula": "Ag2SeO4", "space_group": "Fddd", "share_of_atoms": 0.636, "formation_energy_eV_per_atom": -0.54, "structure_is_from": "the Materials Project"}, {"formula": "SeO2", "space_group": "P4_2/mbc", "share_of_atoms": 0.273, "formation_energy_eV_per_atom": -0.705, "structure_is_from": "the Materials Project"}, {"formula": "O2", "space_group": "C2/m", "share_of_atoms": 0.091, "formation_energy_eV_per_atom": -0.028, "structure_is_from": "the Materials Project"}], "energy_above_that_mixture_meV_per_atom": 20}, "structure": {"cell": {"a": 7.058, "b": 6.978, "c": 7.092, "alpha": 65.54, "beta": 84.67, "gamma": 81.64}, "sites": [["Ag", "2i", 0.0898, 0.2611, 0.2444], ["Ag", "2i", 0.3789, 0.7146, 0.4148], ["Se", "2i", 0.1171, 0.2339, 0.728], ["Se", "2i", 0.3979, 0.7986, 0.8715], ["O", "2i", 0.035, 0.865, 0.3568], ["O", "2i", 0.0243, 0.3586, 0.8702], ["O", "2i", 0.2623, 0.7374, 0.7361], ["O", "2i", 0.2567, 0.0175, 0.9171], ["O", "2i", 0.2653, 0.3589, 0.5403], ["O", "2i", 0.4116, 0.1007, 0.2593], ["O", "2i", 0.4295, 0.6369, 0.111]], "relaxed_in": "r²SCAN", "before_relaxation": {"source": "a guess, made by putting other elements into another crystal's structure, and relaxing or resizing it with learned potentials", "space_group": "P-1", "cell": {"a": 7.022, "b": 7.062, "c": 7.155, "alpha": 65.29, "beta": 84.83, "gamma": 82.89}, "sites": [["Ag", "2i", 0.0915, 0.2728, 0.2283], ["Ag", "2i", 0.3466, 0.7407, 0.3829], ["Se", "2i", 0.1468, 0.2421, 0.7216], ["Se", "2i", 0.3963, 0.7961, 0.8637], ["O", "2i", 0.003, 0.8401, 0.3848], ["O", "2i", 0.0433, 0.3567, 0.8653], ["O", "2i", 0.2523, 0.7449, 0.7288], ["O", "2i", 0.2688, 0.0154, 0.9132], ["O", "2i", 0.3112, 0.3663, 0.5546], ["O", "2i", 0.4081, 0.1104, 0.267], ["O", "2i", 0.4222, 0.6346, 0.1025]]}}, "notes_on_the_results": {"notes": ["Through its 7 O, Ag1 shares edges with 4 Ag and 1 Se, and corners with 2 Ag and 5 Se. Through its 6 O, Ag2 shares edges with 3 Ag, and corners with 2 Ag (Ag–O–Ag 117 to 121°) and 6 Se. Through its 4 O, Se1 shares an edge with 1 Ag, and corners with 6 Ag and 1 Se (Se–O–Se 125°). Through its 4 O, Se2 shares corners with 5 Ag and 1 Se (Se–O–Se 125°).", "Learned potentials relaxed some other structures of this formula and put them higher, and DFT didn't calculate them, so one may still be lower.", "No lower state came from starting with parallel or opposed spins.", "The band gap is indirect, from the zone-boundary point k = (0, 0, 0.5) to Γ. The least direct gap lies at Γ. Here k is in the reciprocal axes of the conventional cell."]}, "run_times": {"relaxation_and_ground_state": ["The learned potential PET-MAD, first guess at the structure, which DFT may not use (22 atoms): 14 s on 4 vCPUs (Intel Xeon).", "r²SCAN single point, 3 runs (22 atoms): from 9 s (36 k-points, spin-polarised) to 14 s (140 k-points) on 16 vCPUs (AMD EPYC), summing to 36 s.", "r²SCAN single point (22 atoms, 3×3×3 k-mesh, light settings): 13 s on 4 vCPUs (AMD EPYC).", "r²SCAN relaxation (22 atoms, 36 k-points, 12 steps): 24 s on 16 vCPUs (AMD EPYC).", "r²SCAN single point with band energies, 2 runs (22 atoms, 36 k-points): 9 s (bands at 29 k-points) and 15 s (bands at 125 k-points) on 16 vCPUs (AMD EPYC).", "Together these used 24 vCPU-minutes."]}}